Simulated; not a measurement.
{"formula": "WSe2", "space_group": "P6_3/mmc", "property": "a dopant's or impurity's charge states, levels and formation energy", "of": {"defect": "interstitial Ag"}, "series": ["Guests between the atoms in WSe2 (P6_3/mmc)", "Ag between the atoms in different crystals"], "results": {"r²SCAN+rVV10": {"method": {"name": "r²SCAN+rVV10 supercell at one k-point, searched from several starting structures in PBEsol, corrected for its size, and set against HSE06's band edges, with the energies of the states that are stable or nearly so from a larger supercell of 114 atoms at four k-points", "program": "VASP 6.6.1 for the supercells and the alignment of the band edges, and our DFT code for the host's permittivities, gap in HSE06 and competing phases, with our own scripts for the search, the relaxations and the size correction", "known_error": "As it's run here, against 10 measured levels of interstitials (all in Si or Ge), this method was 0.08 eV off on average, or 7% of the gap (18% at worst), where guessing mid-gap is 27% off. Any that it didn't find in the gap (2) count as at its edge. That passed our mark. As it's run here, against 33 measured levels of 4d and 5d metals on a site (21 in Si or Ge), this method was 0.18 eV off on average, or 14% of the gap (35% at worst), and mostly too high, where guessing mid-gap is 26% off. Any that it didn't find in the gap (5) count as at its edge. That passed our mark. The tests of the method as it's run here weren't blind: the calculation, and our rules for which values count, were refined after results on those cases had been seen, though nothing was fitted to them. Formation energies were checked only for 8 interstitial 3d metals in Si, and were 0.43 eV (16%) from measured ones on average, and mostly too low.", "formation_energies": "They are VASP's, all lowered by 0.03 eV, which is our DFT code's difference from it on single points at a charge of +1, each with its own elements. That is because VASP's PAW files here are lighter."}, "values": {"host_band_gap_in_HSE06_eV": 1.5, "stable_charges": [1, 0], "transition_levels": [{"charges": "+1/0", "above_valence_band_eV": 1.41, "below_conduction_band_eV": 0.09, "kind": "probably a shallow donor"}], "formation_energy_with_fermi_level_at_valence_band_top_eV": {"+1": 1.39, "0": 2.8}, "formation_energy_with_fermi_level_in_mid_gap_eV": 2.14, "growth_for_these_energies": {"favours_the_defect": "most", "chemical_potentials_from_elements_at_0_K_eV": {"Ag": 0.0}, "in_equilibrium_with": ["elemental Ag"]}, "unpaired_electrons": {"+1": 0, "0": 1}}, "bader_charges": {"method": "Bader's partition of r²SCAN+rVV10's density in our DFT code, on VASP's structures and spins, in units of e. They are usually much smaller than formal charges.", "by_the_cell's_charge": {"+1": {"guest": 0.45, "nearest_neighbours": [{"element": "Se", "count": 6, "mean_charge": -0.62, "in_the_perfect_crystal": -0.59}]}, "0": {"guest": 0.35, "nearest_neighbours": [{"element": "Se", "count": 6, "mean_charge": -0.62, "in_the_perfect_crystal": -0.59}]}}}, "second_code": {"method": "Our DFT code repeated the stable states in r²SCAN+rVV10 as single points on VASP's structures and spins, with its own PAW files and its own energies of the elements. It then searched each for a lower electronic state, with the spin free and the atoms held. The structures, the band edges, any change in a larger supercell and any hydrogen-like estimate are taken from the first calculation, so those aren't checked.", "levels_above_valence_band": {"(+1/0)": {"VASP_eV": 1.41, "dft_eV": 1.41, "difference_as_percent_of_the_gap": 0.1}}, "formation_energy_from_the_elements_in_mid_gap": {"VASP_eV": 2.17, "dft_eV": 2.14, "difference_as_percent": -1.5}, "search_by_charge": {"+1": "It found no state more than 0.05 eV lower.", "0": "It found no state more than 0.05 eV lower."}}}, "HSE06": {"method": {"name": "HSE06 supercell at one k-point, with the atoms relaxed from where r²SCAN+rVV10 left them after a search in PBEsol, and corrected for its size, with r²SCAN+rVV10's changes of energy in a larger supercell of 114 atoms at four k-points", "program": "Our DFT code, after the semilocal runs in VASP 6.6.1, with our own scripts for the search, the relaxations and the size correction", "known_error": "As it's run here, against 9 measured levels of interstitials (all in Si or Ge), this method was 0.13 eV off on average, or 12% of the gap (28% at worst), where guessing mid-gap is 26% off. Any that it didn't find in the gap (2) count as at its edge. That missed our pass mark, since it lacked over a fifth of the levels. It gave no value for 1 more. As it's run here, against 33 measured levels of 4d and 5d metals on a site (21 in Si or Ge), this method was 0.12 eV off on average, or 10% of the gap (32% at worst), and mostly too high, where guessing mid-gap is 26% off. Any that it didn't find in the gap (6) count as at its edge. That passed our mark. The tests of the method as it's run here weren't blind: the calculation, and our rules for which values count, were refined after results on those cases had been seen, though nothing was fitted to them."}, "values": {"host_band_gap_eV": 1.51, "stable_charges": [1, 0], "transition_levels": [{"charges": "+1/0", "above_valence_band_eV": 1.32, "below_conduction_band_eV": 0.19, "doubt": "One of its states may have a widely spread carrier, so it is less sure"}]}}, "DD-RSH-CAM": {"method": {"name": "DD-RSH-CAM supercell at one k-point, with the atoms relaxed from where r²SCAN+rVV10 left them after a search in PBEsol, and corrected for its size, with r²SCAN+rVV10's changes of energy in a larger supercell of 114 atoms at four k-points", "program": "Our DFT code, after the semilocal runs in VASP 6.6.1, with our own scripts for the search, the relaxations and the size correction", "known_error": "As it's run here, against 9 measured levels of interstitials (all in Si or Ge), this method was 0.23 eV off on average, or 20% of the gap (54% at worst), and mostly too high, where guessing mid-gap is 26% off. Any that it didn't find in the gap (2) count as at its edge. That missed our pass mark, since it lacked over a fifth of the levels. It gave no value for 1 more. As it's run here, against 31 measured levels of 4d and 5d metals on a site (21 in Si or Ge), this method was 0.17 eV off on average, or 13% of the gap (32% at worst), and mostly too high, where guessing mid-gap is 25% off. Any that it didn't find in the gap (6) count as at its edge. That passed our mark. It gave no value for 2 more. The tests of the method as it's run here weren't blind: the calculation, and our rules for which values count, were refined after results on those cases had been seen, though nothing was fitted to them."}, "values": {"host_band_gap_eV": 1.51, "stable_charges": [1, 0], "transition_levels": [{"charges": "+1/0", "above_valence_band_eV": 1.3, "below_conduction_band_eV": 0.21, "doubt": "One of its states may have a widely spread carrier, so it is less sure"}]}}}, "agreement": "The functionals r²SCAN+rVV10, HSE06 and DD-RSH-CAM agree that this defect can turn positive (a donor level), and that it is stable at a charge of +1 and 0. A level counts here however deep it is, and needn't dope the crystal. The one level that can be compared is (+1/0): r²SCAN+rVV10, HSE06 and DD-RSH-CAM put it 94%, 87% and 86% of the way up their gaps, and differ by 8% of the gap. These results aren't independent: the hybrids start from r²SCAN+rVV10's structures and spins, or from each other's, and try no other charge, and r²SCAN+rVV10 takes HSE06's band edges.", "formation_energy_from_the_elements_in_mid_gap": {"about": "The guest comes from its element at 0 K, and any atom that it replaces returns to its own, so no compound limits their chemical potentials. The Fermi level is in the middle of HSE06's gap, and each method has its own lowest charge there. The elements have r²SCAN's structures and magnetic orders in each method, but for weak moments and moves worth under 0.05 eV, and any change that r²SCAN found in a larger supercell is added in each. Unless it's noted otherwise, the r²SCAN and rev-vdW-DF2 values are VASP's, shifted by our DFT code's difference from it on single points in r²SCAN. The HSE06 value comes from the same code and supercells as its levels, with no dispersion forces. The rev-vdW-DF2 value comes from single points in VASP on r²SCAN's structures and spins, at each charge within 0.5 eV of the lowest in r²SCAN. HSE06's and rev-vdW-DF2's formation energies haven't been checked against measurements.", "r²SCAN+rVV10": {"program": "VASP, shifted towards our DFT code", "charge": 1, "energy_eV": 2.14}, "HSE06": {"program": "our DFT code", "charge": 1, "energy_eV": 2.21, "by_charge_with_fermi_level_at_valence_band_top_eV": {"+1": 1.46, "0": 2.78}}, "rev-vdW-DF2": {"program": "VASP, shifted towards our DFT code", "charge": 1, "energy_eV": 2.17}, "agreement": {"on_the_sign": "they agree", "spread_eV": 0.07, "spread_as_percent_of_the_mean_size": 3}}, "explaining_quantities": {"about": "These are for the first supercell, and the charges that came out stable, except those whose energy is only an estimate. Each functional relaxes from the last one's structure, and stops once it's predicted to gain under 8 meV more (16 in r²SCAN, after its first step), so distances may be a few hundredths of an Å off its own minimum, or still the last one's. One k-point can split bonds that should be equal, by as much as 6% for a soft centre in a narrow gap, and so a splitting of that size doesn't show a real distortion. A guest's move off its site may be false too. Orbitals are Kohn–Sham ones at the supercell's one k-point, which misses the band edges, and count from that functional's own valence-band top with no correction for the cell's charge, so they aren't transition levels. The nearest atoms needn't all be bonded.", "host_band_edges_on_r²SCAN+rVV10's_structure_with_the_mean_potentials_aligned": {"r²SCAN+rVV10": {"valence_band_top_eV": 0.0, "conduction_band_bottom_eV": 1.12}, "HSE06": {"valence_band_top_eV": -0.2, "conduction_band_bottom_eV": 1.3}}, "host_static_permittivity_in_r²SCAN_principal_values": [6.3, 14.6, 14.6], "r²SCAN+rVV10": {"moments_and_shares": "within VASP's atomic spheres", "by_charge": {"+1": {"nearest_atoms_Å": {"Se": [2.63, 2.63, 2.64, 2.64, 2.64, 2.64]}, "largest_move_of_a_host_atom_Å": 0.16, "the_cell's_moment_μB": 0, "highest_filled_orbital": {"eV": -0.22, "percent_on_the_guest": 0}, "lowest_empty_orbital": {"eV": 1.23, "percent_on_the_guest": 10}}, "0": {"nearest_atoms_Å": {"Se": [2.63, 2.63, 2.63, 2.64, 2.64, 2.64]}, "largest_move_of_a_host_atom_Å": 0.16, "the_cell's_moment_μB": 1, "moment_on_the_guest_μB": 0.08, "highest_filled_orbital": {"eV": 1.16, "percent_on_the_guest": 10}, "lowest_empty_orbital": {"eV": 1.27, "percent_on_the_guest": 9}}}}, "HSE06": {"moments_and_shares": "Hirshfeld's and Voronoi's, in our DFT code", "by_charge": {"+1": {"nearest_atoms_Å": {"Se": [2.64, 2.64, 2.64, 2.65, 2.65, 2.65]}, "largest_move_of_a_host_atom_Å": 0.17, "the_cell's_moment_μB": 0, "highest_filled_orbital": {"eV": -0.25, "percent_on_the_guest": 0}, "lowest_empty_orbital": {"eV": 1.65, "percent_on_the_guest": 10}}, "0": {"nearest_atoms_Å": {"Se": [2.64, 2.64, 2.64, 2.64, 2.65, 2.65]}, "largest_move_of_a_host_atom_Å": 0.16, "the_cell's_moment_μB": 1, "moment_on_the_guest_μB": 0.1, "highest_filled_orbital": {"eV": 1.35, "percent_on_the_guest": 10}, "lowest_empty_orbital": {"eV": 1.69, "percent_on_the_guest": 9}}}}, "DD-RSH-CAM": {"moments_and_shares": "Hirshfeld's and Voronoi's, in our DFT code", "by_charge": {"+1": {"no_atom_moved_in_this_functional": true, "nearest_atoms_Å": {"Se": [2.64, 2.64, 2.64, 2.64, 2.65, 2.65]}, "largest_move_of_a_host_atom_Å": 0.16, "the_cell's_moment_μB": 0, "highest_filled_orbital": {"eV": -0.24, "percent_on_the_guest": 0}, "lowest_empty_orbital": {"eV": 1.67, "percent_on_the_guest": 10}}, "0": {"no_atom_moved_in_this_functional": true, "nearest_atoms_Å": {"Se": [2.63, 2.64, 2.64, 2.64, 2.64, 2.65]}, "largest_move_of_a_host_atom_Å": 0.16, "the_cell's_moment_μB": 1, "moment_on_the_guest_μB": 0.09, "highest_filled_orbital": {"eV": 1.29, "percent_on_the_guest": 10}, "lowest_empty_orbital": {"eV": 1.7, "percent_on_the_guest": 9}}}}}, "structure": {"host": {"relaxed_in": "r²SCAN+rVV10", "relaxed_by": "our DFT code", "cell": {"a": 3.3, "c": 13.151}, "sites": [["W", "2c", "1/3", "2/3", 0.25], ["Se", "4f", "1/3", "2/3", 0.6234]], "starting_structure": "a measured one from the Crystallography Open Database"}, "defect_in_r²SCAN+rVV10": {"supercell_vectors_Å": [[9.9, 0.0, 0.0], [4.95, 8.574, 0.0], [0.0, 0.0, 13.151]], "the_16_nearest_atoms_from_the_guest_by_charge_Å": {"+1": [["Se", 0.01, -1.93, 1.79], ["Se", -1.67, -0.97, -1.79], ["Se", -1.67, 0.98, 1.78], ["Se", 0.0, 1.94, -1.79], ["Se", 1.69, 0.98, 1.78], ["Se", 1.68, -0.97, -1.79], ["W", -1.66, -0.95, 3.41], ["W", -1.65, 0.96, -3.42], ["W", 1.67, -0.95, 3.41], ["W", 0.0, 1.92, 3.41], ["W", 0.01, -1.92, -3.42], ["W", 1.67, 0.96, -3.42], ["Se", -3.29, -1.89, 1.72], ["Se", -3.29, 1.9, -1.72], ["Se", 3.3, -1.89, 1.72], ["Se", 3.3, 1.9, -1.72]], "0": [["Se", 0.0, -1.93, 1.78], ["Se", 0.0, 1.93, -1.78], ["Se", -1.68, 0.98, 1.78], ["Se", -1.68, -0.98, -1.78], ["Se", 1.68, -0.97, -1.78], ["Se", 1.69, 0.98, 1.78], ["W", -1.65, 0.95, -3.41], ["W", 1.66, -0.95, 3.41], ["W", 0.0, -1.91, -3.41], ["W", 0.0, 1.92, 3.41], ["W", -1.66, -0.95, 3.42], ["W", 1.66, 0.96, -3.42], ["Se", -3.29, -1.9, 1.73], ["Se", -3.29, 1.9, -1.73], ["Se", 3.3, -1.9, 1.73], ["Se", 0.0, -3.81, -1.72]]}}}, "notes": {"on all the methods": ["Charges from +3 to −1 were calculated, in a supercell of 54 atoms whose images lie 9.9 Å apart. There, at one mean-value k-point, away from Γ, VASP relaxed 40 defect structures with PBEsol, and then, with r²SCAN+rVV10, the best at each charge that the defect held. A relaxation stops, often at its first step in the second functional, once it is predicted to gain under 4 meV more in the first or 8 meV in the second (16 after its first step), and that gain is counted. One that runs out of steps may have up to 50 meV left. The size correction (after Kumagai and Oba) uses a static permittivity of 6.4 to 14.6 by axis. That correction takes the crystal as uniform, and served for the search's comparisons of sites, structures and spins in PBEsol and r²SCAN+rVV10, and for relaxation energies. For the formation energies and levels it was then replaced, in each functional and supercell, by a like correction for a Gaussian charge in a stack of dielectric slabs, one for each layer, with 0.7 Å of vacuum between them and the same overall permittivities. That includes a dipole across the nearest gap between layers, whose size was matched to the far atoms' potentials. None of the tests against measurements used the slabs. Of the structures in PBEsol, 28 began from random places, at charges of +1, 0 and −1, and three of these came to no usable end. Where PBEsol left other forms near the best there, the lowest few were relaxed in r²SCAN+rVV10 too. That stage found no clearly lower state that is counted. Since the first supercell's size can decide between close structures, one more of them, at a charge of +1, was relaxed in r²SCAN+rVV10 in a larger one too. No clearly lower state came of that.", "Only its likeliest places and some random ones were calculated, so a lower one may have been missed.", "A guest that takes a host atom's site, and leaves that atom between the others, can count as this defect too, but the search often misses such forms. The values aren't compared with those of the two as separate defects, which may cost less.", "Only the nearest neighbours are listed, so longer bonds may be left out.", "Every value leaves out spin–orbit coupling, which in r²SCAN+rVV10 narrows the host's gap by 0.08 eV (7%).", "The host was relaxed with its symmetry kept. On a coarser k-mesh that both codes took, VASP's gap with the supercell's PAW files differs from our DFT code's in HSE06 by +0.019 eV (+1.3%), and in DD-RSH-CAM by +0.040 eV (+2.7%).", "DD-RSH-CAM's share of exact exchange comes from the electronic permittivity in r²SCAN, and wasn't made self-consistent. Fitted to the screening in the random-phase approximation on r²SCAN's bands, its inverse range is 1.36 Å⁻¹.", "The search can still miss a lower structure. In 91 settled defects of a random sample, twelve further random starting structures at each charge that they held lowered the least energy at some Fermi level by over 0.1 eV in 11, in r²SCAN's first supercell. The median of those falls was 0.4 eV (17% of the gap), and the largest 1.9 eV. Counting unstable charges too, 27 of 424 states fell by over 0.1 eV. This record's values include no such further random structures.", "To scale any error here, 0.1 eV is 6.7% of this crystal's gap in HSE06. The tests and other runs of ours that the methods' notes cite mostly used earlier builds of the programs."], "on r²SCAN+rVV10": ["Aligned by the mean electrostatic potential, HSE06's valence-band top lies 0.20 eV below r²SCAN+rVV10's, and its conduction-band bottom 0.18 eV above r²SCAN+rVV10's, whose gap is 1.12 eV with the supercell's settings. Unless it is said below, a deep level stays put while those edges move, so its depth changes by that edge's shift.", "With r²SCAN+rVV10, VASP also relaxed the states that are stable or nearly so in a larger supercell, of 114 atoms whose images lie 14.4 Å apart, and corrected them likewise. That changed their energies by +0.06 eV at +1, 0.00 eV at 0 and −0.09 eV at −1. In that cell they and the perfect crystal were last relaxed with four k-points in place of one, which by itself changed their energies by up to 0.01 eV, except that a state with a trapped or a widely spread carrier kept one, and takes that change from a state without it. The results include those changes, while the structures are the first cell's. Any other charge takes the change of the nearest one that was repeated. Counting from the valence-band top, the first cell alone gave (+1/0) shallow, about 0.056 eV from the conduction-band bottom by a hydrogen-like model.", "At a charge of 0 the electron has a wide orbital made of the band's own states, so that electron's energy is counted from the conduction-band bottom, and moves with it from r²SCAN to HSE06.", "At a charge of +1, it has 6 Se at 2.64 Å. At a charge of 0, with one unpaired electron, it has 6 Se at 2.63 Å.", "Each layer's mean position in its plane was held, since in a supercell one defect can make whole layers slide, as it couldn't in a large crystal. Where Ag has a partly filled d or f shell, its levels are less sure, since r²SCAN misplaces such a shell.", "With the Fermi level at the valence-band top, the formation energy is 4.44 eV at a charge of −1. By these runs that charge is never stable, and in a larger cell the defect may not keep it.", "The level (+1/0) is probably shallow, since nearly all of its depth is the correction for the cell's size.", "The chemical potentials rest on energies at 0 K in r²SCAN+rVV10, by our DFT code, of the elements, the host and any competing phases, each relaxed within its symmetry and searched for lower magnetic states in small cells. Those phases were picked from lists of known and predicted crystals by earlier calculations and learned potentials' estimates, so one may have been missed. Unmeasured cells that seem to be only the host with a little of the guest weren't counted."], "on HSE06": ["Our DFT code then relaxed the perfect cell and three of the defect's structures in HSE06, on the same lattice but without dispersion forces. The perfect cell's atoms moved by up to 0.01 Å, which gained 0.03 eV, and the defect's structures were given the same moves beforehand. The valence-band top and the gap of 1.51 eV are HSE06's by our DFT code for the crystal's own cell, whose atoms were relaxed likewise, but on a k-mesh and with its symmetry kept. That widened the gap by 0.01 eV.", "A carrier is widely spread in the hybrid. Such an electron's level is less sure, and for interstitial 3d metals in Si has come out too shallow.", "At each structure's end our DFT code searched for a lower electronic state, with the net spin free. The atoms were held in that search, so it can miss a state that is lower only once they have moved. For the states that count it found none more than 0.03 eV lower.", "With r²SCAN+rVV10, VASP also relaxed the states that are stable or nearly so in a larger supercell, of 114 atoms whose images lie 14.4 Å apart, and corrected them likewise. That changed their energies by +0.06 eV at +1, 0.00 eV at 0 and −0.09 eV at −1. In that cell they and the perfect crystal were last relaxed with four k-points in place of one, which by itself changed their energies by up to 0.01 eV, except that a state with a trapped or a widely spread carrier kept one, and takes that change from a state without it. HSE06 wasn't run in that cell, and its energies at those charges are given the same changes. Any other charge takes the change of the nearest one that was repeated.", "As the Fermi level rises through the gap, the defect's charge goes from +1 to 0. (+1/0) lies 1.32 eV above the valence-band top and 0.19 eV below the conduction-band bottom. No negative state was found to be stable in the gap (though the crossing (0/−1) lies only 0.04 eV inside the conduction band).", "Counting from the valence-band top, the study from r²SCAN+rVV10's energies, in HSE06's gap of 1.50 eV on r²SCAN's structure, has (+1/0) at 1.41 eV.", "At a charge of +1, it has 6 Se at 2.64 Å. At a charge of 0, with one unpaired electron, it has 6 Se at 2.64 Å.", "The defect's own relaxation in HSE06 gained 0.00 eV at +1, 0.00 eV at 0 and 0.01 eV at −1. At a charge of 0 a carrier has a wide orbital, which in so small a cell gains up to 0.12 eV too much by exchange with itself, so it may be bound that much less.", "The following capture's numbers are only for information, and aren't settled, since a carrier has a wide orbital, which so small a cell confines. At a charge of 0 the defect can capture a hole from the valence-band top, which frees 1.32 eV. The atoms then move, by 0.9 amu^½ Å in mass-weighted distance, and give 0.02 eV to phonons, so the emission peaks at 1.31 eV. They relax too little within the cell for the phonons' energy to be told from noise, but by a classical estimate the band is 0.07 eV wide at half its height at 300 K. As it came, that energy is 25 meV, for a Huang–Rhys factor of 0.7, which is only for information. The two states' parabolas cross 25.1 eV up, which is the classical barrier to capture without light. Any error in HSE06's gap passes into these energies.", "Each layer's mean position in its plane was held, since in a supercell one defect can make whole layers slide, as it couldn't in a large crystal. Where Ag has a partly filled d or f shell, its levels are less sure, since its starting structures and spins come from semilocal functionals, and a hybrid too can misplace such a shell."], "on DD-RSH-CAM": ["Our DFT code then relaxed the perfect cell and three of the defect's structures in DD-RSH-CAM, on the same lattice but without dispersion forces. The perfect cell's atoms moved by up to 0.01 Å, which gained 0.02 eV, and the defect's structures were given the same moves beforehand. The valence-band top and the gap of 1.51 eV are DD-RSH-CAM's by our DFT code for the crystal's own cell, whose atoms were relaxed likewise, but on a k-mesh and with its symmetry kept. That widened the gap by 0.01 eV. DD-RSH-CAM's share of exact exchange falls from 100% at short range to 8% at long range, which is the inverse of the crystal's electronic permittivity, and is half way between at 0.4 Å. Where a band edge is made of d levels whose shell isn't full, DD-RSH-CAM's gap can be far too wide: by 1 to 3 eV in the monoxides from MnO to NiO (Liu et al., 2020, J. Phys.: Condens. Matter 32, 015502). In our tests it is 0.7 eV too wide in TiO₂, whose shell is empty, and in LiCoO₂, whose cobalt has no moment, it is 6.5 eV where HSE06 gives 4.2.", "A carrier is widely spread in the hybrid. Such an electron's level is less sure, and for interstitial 3d metals in Si has come out too shallow.", "At each structure's end our DFT code searched for a lower electronic state, with the net spin free. The atoms were held in that search, so it can miss a state that is lower only once they have moved. For the states that count it found none more than 0.03 eV lower.", "With r²SCAN+rVV10, VASP also relaxed the states that are stable or nearly so in a larger supercell, of 114 atoms whose images lie 14.4 Å apart, and corrected them likewise. That changed their energies by +0.06 eV at +1, 0.00 eV at 0 and −0.09 eV at −1. In that cell they and the perfect crystal were last relaxed with four k-points in place of one, which by itself changed their energies by up to 0.01 eV, except that a state with a trapped or a widely spread carrier kept one, and takes that change from a state without it. DD-RSH-CAM wasn't run in that cell, and its energies at those charges are given the same changes. Any other charge takes the change of the nearest one that was repeated.", "As the Fermi level rises through the gap, the defect's charge goes from +1 to 0. (+1/0) lies 1.30 eV above the valence-band top and 0.21 eV below the conduction-band bottom. No negative state was found to be stable in the gap (though the crossing (0/−1) lies only 0.02 eV inside the conduction band).", "Counting from the valence-band top, the study from r²SCAN+rVV10's energies, in HSE06's gap of 1.5 eV, has (+1/0) at 1.41 eV. That puts (+1/0) 0.09 eV below HSE06's conduction-band bottom.", "At a charge of +1, it has 6 Se at 2.64 Å. At a charge of 0, with one unpaired electron, it has 6 Se at 2.64 Å.", "The defect's own relaxation in DD-RSH-CAM gained 0.00 eV at +1, 0.00 eV at 0 and 0.00 eV at −1. At a charge of 0 a carrier has a wide orbital, which in so small a cell gains up to 0.15 eV too much by exchange with itself, so it may be bound that much less.", "The following capture's numbers are only for information, and aren't settled, since a carrier has a wide orbital, which so small a cell confines. At a charge of 0 the defect can capture a hole from the valence-band top, which frees 1.30 eV. The atoms then move, by 0.8 amu^½ Å in mass-weighted distance, and give 0.02 eV to phonons, so the emission peaks at 1.28 eV. They relax too little within the cell for the phonons' energy to be told from noise, but by a classical estimate the band is 0.08 eV wide at half its height at 300 K. As it came, that energy is 29 meV, for a Huang–Rhys factor of 0.8, which is only for information. The two states' parabolas cross 18.0 eV up, which is the classical barrier to capture without light. Any error in DD-RSH-CAM's gap passes into these energies.", "Each layer's mean position in its plane was held, since in a supercell one defect can make whole layers slide, as it couldn't in a large crystal. Where Ag has a partly filled d or f shell, its levels are less sure, since its starting structures and spins come from semilocal functionals, and a hybrid too can misplace such a shell."]}, "run_times": ["HSE06 single point, with a search for lower states, in our DFT code (54 atoms): 301 s on 8 vCPUs (AMD EPYC).", "HSE06 relaxation, with a search for lower states, in our DFT code, 4 runs (54 to 55 atoms): 198 to 1,728 s each on 8 vCPUs (AMD EPYC, Intel Xeon).", "HSE06 band edges of the host in our DFT code (6 atoms): 7 s on 16 vCPUs (AMD EPYC).", "HSE06 relaxation of the host's own cell in our DFT code (6 atoms): 26 s on 8 vCPUs (Intel Xeon).", "HSE06 band edges of the host in our DFT code (6 atoms): 41 s on 8 vCPUs (Intel Xeon).", "DD-RSH-CAM single point, with a search for lower states, in our DFT code (54 atoms): 548 s on 8 vCPUs (AMD EPYC).", "DD-RSH-CAM relaxation, with a search for lower states, in our DFT code, 4 runs (54 to 55 atoms): 205 to 1,208 s each on 8 vCPUs (AMD EPYC).", "DD-RSH-CAM band edges of the host in our DFT code (6 atoms): 7 s on 16 vCPUs (AMD EPYC).", "DD-RSH-CAM relaxation of the host's own cell in our DFT code (6 atoms): 17 s on 8 vCPUs (Intel Xeon).", "DD-RSH-CAM band edges of the host in our DFT code (6 atoms): 17 s on 8 vCPUs (AMD EPYC).", "HSE06 single point, with a search for lower states, in our DFT code (55 atoms): 10 s on one H200.", "DD-RSH-CAM single point, with a search for lower states, in our DFT code (55 atoms): 12 s on one H200.", "HSE06 single point of a reference in our DFT code (1 atoms): 9 s on 8 vCPUs (AMD EPYC).", "r²SCAN+rVV10 single point, with a search for lower states, in our DFT code, 3 runs (54 to 55 atoms): 150 to 198 s each on 8 vCPUs (AMD EPYC).", "r²SCAN+rVV10 single point of a reference in our DFT code (1 atoms): 4 s on 8 vCPUs (AMD EPYC)."]}